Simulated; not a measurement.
{"material": "amorphous As₃₀Sb₂₀Se₂₆.₅Te₂₃.₅", "family": "chalcogenide glasses", "design": {"Ge": 0, "As": 30, "Sb": 20, "Si": 0, "Ga": 0, "chalcogens": {"Se": 53, "Te": 47}}, "nominal_atomic_percent": {"As": 30, "Sb": 20, "Se": 26.5, "Te": 23.5}, "method": "One small cell of this glass, which a learned potential quenched from the melt. r²SCAN-D3 in the DFT code relaxed the atoms without spin, in a cell whose volume the potential had set, and HSE06 was run on the result. A gap lies between a cell's highest filled and lowest empty levels at Γ. The gap without tail states leaves about four orbitals per hundred atoms out of each band. The formation energy is from the elements' crystals, with no correction. The quench is many orders of magnitude faster than any real melt's, and the glass has no hydrogen or pores, so a deposited film may be denser or lighter. This composition may crystallise or unmix when it is really melted. In tests r²SCAN-D3 lowered the potential's resting cells by 20 to 75 meV/atom, so the potential's structures are approximate. No glass with Sb and without Ge was compared with measurements. In such selenides this potential has given Sb four Se at 2.72 Å, where measured Ge–Ga–Sb–Se glasses have three at 2.58 Å, so this network may be its artefact.", "check_against_measurements": "None of these values has been checked against measurements.", "atoms_in_the_cell": {"As": 24, "Sb": 16, "Se": 21, "Te": 19}, "shows_crystalline_order": false, "formation_energy_ev_per_atom": 0.004, "r2scan_gap_ev": 0.728, "r2scan_gap_without_tail_states_ev": 1.245, "hse06_gap_ev": 1.07, "hse06_gap_without_tail_states_ev": 1.616, "relaxation": {"converged": true, "steps": 26, "energy_change_ev": -3.098, "largest_force_left_ev_per_angstrom": 0.057}, "structure_from_the_learned_potential": {"cubic_cell_side_angstrom": 13.592, "positions_angstrom": {"As": [[8.546, 3.809, 1.706], [0.525, 12.344, 6.83], [1.352, 10.739, 8.602], [8.771, 5.413, 13.328], [4.862, 6.321, 6.988], [7.549, 7.203, 2.313], [4.379, 2.666, 7.727], [11.693, 5.301, 4.131], [1.845, 8.824, 7.053], [4.51, 8.57, 2.484], [10.685, 12.717, 1.806], [0.109, 11.336, 13.272], [7.931, 8.763, 11.348], [2.125, 1.348, 2.171], [4.185, 8.559, 7.838], [6.025, 8.498, 12.918], [10.351, 11.304, 9.761], [1.855, 0.738, 5.874], [1.369, 13.432, 12.398], [6.686, 9.384, 1.552], [2.223, 9.794, 4.8], [6.333, 5.834, 8.907], [13.151, 12.822, 1.599], [12.626, 7.451, 4.946]], "Sb": [[7.808, 12.123, 7.005], [2.192, 4.07, 13.385], [13.3, 6.535, 7.46], [4.422, 10.314, 10.877], [9.304, 1.329, 12.34], [12.36, 3.556, 10.081], [3.025, 4.927, 8.423], [12.336, 0.416, 8.023], [0.758, 7.792, 1.016], [10.778, 13.043, 4.514], [12.138, 4.598, 0.623], [1.477, 7.293, 3.827], [9.04, 5.897, 8.058], [6.104, 1.097, 4.255], [9.142, 11.032, 12.183], [3.385, 0.925, 10.312]], "Se": [[6.681, 9.842, 9.617], [1.886, 10.12, 0.746], [0.6, 1.954, 9.035], [2.936, 13.419, 3.894], [8.889, 0.926, 7.306], [6.524, 3.46, 8.535], [12.094, 12.783, 10.412], [2.879, 6.558, 0.125], [3.094, 13.471, 0.494], [11.568, 4.421, 7.707], [10.614, 2.615, 1.458], [3.555, 11.67, 8.686], [5.545, 13.01, 6.15], [13.205, 1.079, 13.59], [3.621, 3.227, 1.878], [8.776, 11.311, 4.723], [3.417, 7.968, 10.039], [5.41, 6.401, 3.079], [1.41, 4.868, 6.398], [10.97, 6.396, 2.105], [4.642, 9.536, 4.702]], "Te": [[9.081, 3.898, 11.191], [13.129, 1.631, 5.014], [7.025, 1.943, 0.45], [0.434, 5.669, 10.648], [11.572, 8.95, 9.748], [10.453, 10.112, 2.174], [8.854, 1.96, 4.983], [5.469, 13.17, 11.923], [12.805, 10.98, 5.004], [11.138, 9.283, 13.196], [7.196, 13.149, 1.915], [10.008, 8.486, 7.448], [0.262, 4.27, 2.923], [6.192, 5.846, 13.016], [7.616, 0.17, 10.269], [8.339, 8.057, 4.739], [4.446, 3.367, 5.197], [4.178, 3.404, 11.485], [8.437, 5.356, 5.375]]}}, "structure_relaxed_by_dft": {"cubic_cell_side_angstrom": 13.592, "positions_angstrom": {"As": [[7.971, 3.733, 1.741], [0.653, 12.06, 6.72], [1.122, 10.423, 8.548], [8.325, 5.534, 0.053], [5.104, 6.372, 7.155], [7.398, 7.289, 2.813], [4.687, 2.834, 7.872], [11.857, 5.261, 4.113], [1.878, 8.603, 6.995], [4.455, 8.823, 2.569], [10.994, 12.527, 1.739], [0.188, 11.309, 13.296], [7.835, 8.812, 11.555], [2.351, 1.153, 1.903], [4.181, 8.57, 7.878], [5.973, 8.707, 13.165], [10.309, 10.828, 9.83], [2.446, 0.796, 5.458], [1.458, 13.144, 12.159], [6.761, 9.472, 1.779], [1.996, 9.711, 4.791], [6.453, 6.157, 9.205], [13.39, 13.059, 1.395], [12.87, 7.307, 5.019]], "Sb": [[8.078, 12.4, 7.056], [1.722, 4.177, 13.03], [13.552, 6.195, 7.345], [4.26, 10.341, 10.876], [9.463, 1.648, 12.509], [12.131, 3.231, 9.782], [3.195, 4.983, 8.372], [12.536, 0.155, 7.882], [0.618, 7.88, 1.128], [10.901, 13.31, 4.332], [11.453, 5.177, 0.599], [1.672, 7.203, 3.756], [8.902, 5.576, 8.142], [6.171, 0.558, 4.28], [9.288, 10.931, 12.351], [3.63, 1.447, 9.967]], "Se": [[6.55, 9.764, 9.698], [1.976, 10.093, 0.744], [0.569, 1.642, 9.335], [3.135, 13.143, 3.513], [8.887, 1.308, 7.255], [6.586, 3.659, 9.09], [11.946, 12.511, 10.259], [2.516, 6.63, 13.362], [3.345, 13.54, 0.08], [11.803, 4.126, 7.404], [10.291, 3.038, 1.738], [3.163, 11.692, 8.877], [5.661, 13.139, 6.65], [13.313, 0.963, 13.034], [4.035, 2.97, 2.128], [8.493, 12.042, 4.495], [3.232, 8.076, 10.067], [5.138, 6.678, 3.451], [1.821, 4.763, 6.196], [10.722, 6.704, 2.558], [4.383, 10.071, 4.603]], "Te": [[9.125, 4.242, 11.43], [0.035, 1.513, 4.958], [6.871, 1.833, 0.089], [0.019, 5.282, 11.043], [11.59, 8.53, 10.051], [11.297, 9.963, 2.28], [8.513, 2.217, 4.904], [5.749, 13.407, 10.948], [11.979, 11.03, 5.804], [10.919, 8.812, 13.263], [7.141, 12.969, 1.253], [10.364, 7.98, 7.604], [0.014, 4.3, 2.277], [5.809, 6.096, 13.32], [8.444, 0.058, 10.343], [8.223, 8.372, 5.059], [4.286, 2.843, 4.782], [4.139, 3.675, 11.611], [8.308, 5.486, 5.396]]}}, "run_times": ["a learned potential's quench at 0.5 K/ps in LAMMPS, 4 melts to a run, 4 runs (400 atoms): 5,860 to 7,628 s each on 4 vCPUs (AMD EPYC).", "a learned potential's quench of 6 small cells in LAMMPS (80 atoms): 245 s on 4 vCPUs (AMD EPYC).", "r²SCAN-D3 relaxation, 6 runs (79 to 81 atoms): 194 to 709 s each on 16 vCPUs (AMD EPYC, Intel Xeon).", "r²SCAN-D3 single point, 6 runs (79 to 81 atoms): 14 to 29 s each on 16 vCPUs (AMD EPYC, Intel Xeon).", "HSE06 single point, 6 runs (79 to 81 atoms): 28 to 95 s each on 16 vCPUs (AMD EPYC, Intel Xeon)."]}